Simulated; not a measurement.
{"formula": "TlIn2NpO8", "space_group": "Cmmm", "property": "refractive index and optical absorption", "method": {"name": "r²SCAN with spin–orbit coupling, by independent particles, with the shift that would give HSE06's gap without the coupling, and without excitons, local fields or phonons", "program": "dft", "known_error": "In our tests it missed 15 measured gaps of compounds of Tl, Pb or Bi by 0.4 eV on average, mostly too low, and eight refractive indices were 4% too high."}, "notes": ["Each transition is smeared by 0.1 eV, which limits how well an onset is placed.", "The remaining notes are on the crystal's structure and ground state.", "The ground state's two gaps alone don't show whether spin–orbit coupling has inverted the bands.", "Where empty 5f levels set the gap, that in r²SCAN can be far narrower than a hybrid functional's, and we haven't tested it against measurement.", "With spin–orbit coupling a gap in r²SCAN is usually too narrow, unless the bands are inverted, so it needn't be nearer the real one than the gap without."], "caution": "Some of these results are doubtful; see the notes after them.", "values": {"refractive_index_at_long_wavelengths": 2.22, "electronic_permittivity": 4.92, "refractive_index_at_589_nm": 2.34, "refractive_index_at_589_nm_by_polarisation": {"along a": 2.43, "along b": 2.21, "along c": 2.38}, "birefringence_at_long_wavelengths": 0.181, "birefringence_at_589_nm": 0.22, "abbe_number": null, "onset_of_direct_absorption_at_1_per_μm_eV": 2.5, "onset_above_band_gap_eV": 0.24, "onset_of_direct_absorption_at_10_per_μm_eV": 3.88, "direct_absorption_at_589_nm_per_μm": 0, "efficiency_of_an_ideal_solar_cell_0.5_μm_thick_by_direct_absorption_percent": 11.9}, "structure": {"cell": {"a": 6.789, "b": 7.071, "c": 6.829}, "sites": [["Tl", "2a", 0, 0, 0], ["In", "4l", 0, 0.5, 0.2473], ["Np", "2d", 0, 0, 0.5], ["O", "4g", 0.3058, 0, 0], ["O", "4h", 0.3003, 0, 0.5], ["O", "8n", 0, 0.1936, 0.2857]], "relaxed_in": "r²SCAN", "starting_structure": "a calculated one from the Alexandria database"}, "ground_state": {"method": "r²SCAN", "program": "dft", "energy_above_hull_meV_per_atom": 64, "magnetic_order": "none"}, "notes_on_the_results": {"notes": ["Every transition is moved up by 1.64 eV, which without the coupling would make the least direct gap 2.69 eV, as in HSE06. The coupling narrows r²SCAN's least direct gap by 0.39 eV, to 0.65 eV, which the shift makes 2.29 eV. It narrows r²SCAN's band gap by 0.36 eV, and the same change turns the 2.62 eV in HSE06 into 2.26 eV.", "The polarisations' onsets lie close together: their spread, from where one reaches 1 per μm to where all do, is 0.07 eV.", "Up to 9 eV, the mean ε₂, smoothed by 0.1 eV, has peaks of 4.5 at 4.4 eV and 5.5 at 7.2 eV.", "The mean index rises by 0.1576 from 656 to 486 nm, for an Abbe number of 8.5, which doesn't count, since the crystal absorbs at or near those wavelengths.", "Sunlight (AM1.5G) offers 9.6 mA/cm² above the band gap of 2.26 eV, of which a film 500 nm thick on a mirror, with no reflection at its front, absorbs 6.6. With only the radiative loss of a perfect absorber with that gap, a film's efficiency would be 11.9%. That is as uncertain as the absorption near the edge.", "Without the coupling, by the same functional and shift, absorption would reach 1 per μm at 2.91 eV, which is 0.29 eV above its band gap of 2.62 eV; the spread between polarisations would be 0.40 eV; the index at 589 nm would be 2.32; a film's efficiency would be 5.2%.", "With an empty 5f shell, the real absorption can begin far under HSE06's gap. UO₃'s begins about 1 eV under it (Wei et al., Chem. Sci. 16, 6744, 2025), and uranyl salts absorb from 2.5 eV (Skrodzki et al., Sci. Rep. 8, 11629, 2018), though our HSE06 gives UO₂F₂ a gap of 5.0 eV. The shift exceeds the unshifted direct gap with the coupling, so the strength of the absorption near the edge is uncertain. r²SCAN misplaces the f levels of Np, so the transitions from or to them are unreliable.", "HSE06's own gap with the coupling is 2.12 eV, where this spectrum takes 2.26."]}, "run_times": {"this_property": ["HSE06 single point with band energies (12 atoms, 108 k-points, bands at 4 k-points): 56 s on 16 vCPUs (AMD EPYC).", "r²SCAN+SOC single point with band energies (12 atoms, 96 k-points, with a search for the band edges over many further k-points): 73 s on 16 vCPUs (Intel Xeon).", "r²SCAN+SOC ground state and band symmetries (12 atoms, 144 k-points): 21 s on 16 vCPUs (AMD EPYC).", "r²SCAN+SOC single point with independent-particle optics (12 atoms, 245 k-points, 6,615-point k-mesh for the optics, 96 empty bands): 17 min on 32 vCPUs (AMD EPYC).", "r²SCAN single point with independent-particle optics (12 atoms, 245 k-points, 6,615-point k-mesh for the optics, 48 empty bands): 3.4 min on 16 vCPUs (Intel Xeon).", "r²SCAN single point with independent-particle optics (12 atoms, 192 k-points, 48 empty bands, k·p interpolation between the k-points): 5.3 min on 4 vCPUs (AMD EPYC).", "Together these used 11 vCPU-hours."]}}